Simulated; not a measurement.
{"formula": "La2MgFe2", "space_group": "Cmmm", "property": "orbital make-up of the electronic states", "method": {"name": "r²SCAN, with Löwdin's projections of the states", "program": "our DFT code", "known_error": "In our tests on 61 crystals, our DFT code and VASP agreed within 0.05 eV on a centre and 1 point on a share nine times in ten, but another choice of orbitals often changes a share by 10 to 60% of itself, and typically moves a centre by 0.1 eV, or by 0.3 for an early metal's d and 0.7 for a metal's p."}, "notes": ["Our DFT code projects the states on free atoms' orbitals, made orthogonal by Löwdin's method, and our own script averages over energy, so counts and shares are approximate.", "A shell's centre is the mean energy of the middle 80% of its filled states, over all its element's atoms, and its marks are the means around their 10% and 90% points. Its count includes its share of the bonds, so a formally empty shell has one too.", "Energies are from the Fermi level, and states are counted down to −12 eV, or −17 for La 5d. A shell may have gaps between its marks, so its centre is a mean and needn't be a level. Weight in a distant band can pull a mark far out, and the centre too.", "Densities of states are of both spins, and are converged to about 5%, except beside narrow peaks and in dips. Those at the Fermi level are averaged over about 0.1 eV, so beside a steep edge they take in its tail.", "The rest of the states lies in shells that aren't named, such as most elements' outer s, or in no orbital, as between the atoms. Most metals' empty p shells aren't projected on, so their neighbours' counts and shares take in part of that weight.", "The d shell of La is wide enough to take in part of the neighbours' states, so its weight in the filled states and at the Fermi level can be too high.", "The f shell of La is empty in the free atom, so its count is mixed in from other states, and its weight in the filled states and at the Fermi level depends much on the projection.", "The remaining notes are on the crystal's structure and ground state.", "r²SCAN puts the magnetic metals Cr, Fe and Co too low in energy beside many of their compounds, so one that has been made can seem unstable, most of all where that element is among its competing phases.", "r²SCAN can give a metal moments that are too large, or that the real one lacks, and can choose the wrong order."], "structure": {"cell": {"a": 4.322, "b": 14.866, "c": 3.93}, "sites": [["La", "4i", 0, 0.1372, 0], ["Mg", "2c", 0.5, 0, 0.5], ["Fe", "4j", 0, 0.292, 0.5]], "relaxed_in": "r²SCAN", "starting_structure": "a guess, made by putting other elements into a known structure and scaling its cell"}, "values": {"filled_shells": {"La 5d": {"electrons_per_atom": 2.6, "centre_eV": -1.66, "lower_mark_eV": -3.6, "upper_mark_eV": -0.4}, "La 4f": {"electrons_per_atom": 0.2, "centre_eV": -1.11, "lower_mark_eV": -3.1, "upper_mark_eV": -0.2}, "Fe 3d": {"electrons_per_atom": 6.7, "centre_eV": -2.56, "lower_mark_eV": -3.8, "upper_mark_eV": -0.7}}, "states_at_the_fermi_level_per_eV_per_atom": 0.63, "mean_states_per_eV_per_atom_in_ranges_from_the_fermi_level": {"−1.5 to 0 eV": 1.02, "−0.3 to 0 eV": 0.73, "0 to 0.3 eV": 0.84, "0 to 1.5 eV": 1.18}, "shares_at_the_fermi_level_percent": {"La 5d": 42, "Fe 3d": 29, "La 4f": 5, "the rest": 24}, "states_at_the_fermi_level_per_eV_per_atom_of_its_element": {"La 5d": 0.66, "La 4f": 0.072, "Fe 3d": 0.46}}, "ground_state": {"method": "r²SCAN", "program": "our DFT code", "energy_above_hull_meV_per_atom": 194, "magnetic_order": "ferromagnetic"}, "notes_on_the_results": {"notes": ["Within 1.5 eV of the Fermi level the density of states, per eV and atom and averaged over about 0.1 eV, is highest (1.56) at +1.15 eV. Within 1.5 eV of the Fermi level it is lowest (0.63) at the Fermi level."]}, "run_times": {"this_property": ["Our DFT code, r²SCAN single point with density of states (5 atoms, 9×9×9 k-mesh, 4,352-point k-mesh for the density of states, spin-polarised): 49 s on 16 vCPUs (AMD EPYC)."]}}